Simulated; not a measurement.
{"material": "CuZn(110) on ZrO₂(101) (tetragonal zirconia structure)", "family": "metal films on oxides and halides", "design": {"metal": "CuZn(110)", "substrate": "t-ZrO2(101)"}, "interface": "CuZn(110) on ZrO₂(101) (tetragonal zirconia structure)", "metal_structure": "caesium chloride", "model": "A clean film on a clean face, at 0 K. It is strained to a common cell with at least six of its atoms to a layer, and never to a smaller one or a multiple of that, even where the two lattices match, so it usually meets the face at many different sites. The work of adhesion is the work to part them, or twice the metal's surface energy if that is less. The contact angle follows from it by the Young–Dupré equation.", "method": "r²SCAN+rVV10 with PAW at 450 eV, in the DFT code. The learned potential PET-MAD searched for the face's reconstruction and the film's placing, and DFT relaxed the lowest that it found, with the ceramic's lower half held and the film's outer layers rigid. There is no dipole correction. Each material's crystal and surface energy, and an insulator's band edges, were calculated once beforehand, and aren't among this design's timed runs.", "check_against_measurements": {"summary": "The work of adhesion was compared with published wetting, mostly read at second hand (Harding 1970, Ogino 1973, Li 1992, Gladkikh 2015, and others). Nearly all is of liquid drops, whose works were divided by 0.78, the median ratio of the liquids' measured tensions to the calculated surface energies. On 46 pairs, changes were 0.73 J/m² off, against 0.84 for predicting none, but changes of substrate alone were no better than predicting none, and Fe, Co and Ni on silica came out about 1 J/m² too low. So the least change is supported only for a change of metal. A single contact angle, fitted to all pairs, does better, at 0.60. Pairs that reacted in the laboratory were left out, though some are allowed here, such as Ti on MgO. The angle was not scored, and the height and the barrier are unchecked. Three pairs that were found later, on Y₂O₃ and BaTiO₃, were missed by 0.4 to 0.6 J/m², and leave those figures nearly as they are. Only 16 of the listed crystals were compared, so the rest are unchecked, as are films of Sb, Bi and compounds.", "properties": {"work of adhesion": {"bar": "missed, with an error in a change of 0.73 J/m² where at most 0.45 was allowed, and 73% of signs right where 80% were needed", "least_change_taken_as_resolved": "0.8 J/m²"}}, "failed": {"a work of adhesion's change between two substrates": "an error in a change of 0.68 J/m², against a bar of 0.45 and 0.60 for predicting no change"}}, "warnings": ["The film is perfectly ordered, and none of its elements is let gather at a face. Its contact angle is only formal."], "work_of_adhesion_J_per_m2": 0.74, "work_to_part_J_per_m2": 0.74, "work_to_part_before_sides_relax_J_per_m2": 0.99, "work_to_part_by_PET_MAD_J_per_m2": 0.46, "given_back_as_sides_relax_J_per_m2": {"film": 0.13, "ceramic": 0.13}, "contact_angle_degrees": 123, "metal_surface_energy_J_per_m2": 1.61, "ceramic_surface_energy_mean_of_both_faces_J_per_m2": 1.48, "first_layer_above_highest_ceramic_atom_angstrom": 2.27, "first_layer_to_nearest_ceramic_atom": {"Cu–O": {"least_angstrom": 2.02, "mean_angstrom": 2.9, "film_atoms": 8, "film_atoms_near_the_least": 2, "near_means_within_angstrom": 0.35}, "Cu–Zr": {"least_angstrom": 3.26, "mean_angstrom": 3.53, "film_atoms": 8, "film_atoms_near_the_least": 5, "near_means_within_angstrom": 0.35}, "Zn–O": {"least_angstrom": 2.01, "mean_angstrom": 2.8, "film_atoms": 8, "film_atoms_near_the_least": 2, "near_means_within_angstrom": 0.35}, "Zn–Zr": {"least_angstrom": 3.33, "mean_angstrom": 3.47, "film_atoms": 8, "film_atoms_near_the_least": 7, "near_means_within_angstrom": 0.35}}, "in_the_top_angstrom_of_a_cell_of_the_bare_face": "2 O and 2 Zr", "area_angstrom2": 90.9, "film_principal_strains": [0.0072, -0.056], "angle_as_laid_between_film_shortest_in_plane_bond_and_face_shortest_repeat_degrees": 41.3, "k_mesh": [3, 3, 1], "electron_barrier_with_HSE06_edges_eV": 1.66, "ceramic_HSE06_gap_on_its_mesh_eV": 5.71, "barrier_range_over_the_middle_atoms_eV": 0.31, "barrier_definition": "The bulk's HSE06 conduction edge, lined up on the electrostatic potential at the slab's middle atoms, less the slab's r²SCAN+rVV10 Fermi level. The range is the span of those atoms' line-ups. That span is between single sites of a thin, relaxed slab, and isn't the mean's error. In 173 test designs the innermost atoms alone moved the mean by at most about 0.25 eV.", "bulk_HSE06_and_r2SCAN_edges_seconds_on_16_CPUs": 43, "crystals": ["CuZn is indexed in Pm-3m, with a = 2.906 Å, as DFT relaxed it. It started from the Crystallography Open Database's entry 9008814, which PET-MAD relaxed first."], "structure_relaxed_by_PET_MAD": {"cell_angstrom": [[-6.321, 7.187, 0.0], [-6.321, -7.187, 0.0], [0.0, 0.0, 27.476]], "elements": ["O", "O", "O", "O", "O", "O", "O", "O", "Zr", "Zr", "Zr", "Zr", "Zr", "Zr", "Zr", "Zr", "O", "O", "O", "O", "O", "O", "O", "O", "O", "O", "O", "O", "O", "O", "O", "O", "Zr", "Zr", "Zr", "Zr", "Zr", "Zr", "Zr", "Zr", "O", "O", "O", "O", "O", "O", "O", "O", "O", "O", "O", "O", "O", "O", "O", "O", "Zr", "Zr", "Zr", "Zr", "Zr", "Zr", "Zr", "Zr", "O", "O", "O", "O", "O", "O", "O", "O", "Zn", "Zn", "Zn", "Zn", "Zn", "Zn", "Zn", "Zn", "Cu", "Cu", "Cu", "Cu", "Cu", "Cu", "Cu", "Cu", "Zn", "Zn", "Zn", "Zn", "Zn", "Zn", "Zn", "Zn", "Cu", "Cu", "Cu", "Cu", "Cu", "Cu", "Cu", "Cu", "Zn", "Zn", "Zn", "Zn", "Zn", "Zn", "Zn", "Zn", "Cu", "Cu", "Cu", "Cu", "Cu", "Cu", "Cu", "Cu", "Zn", "Zn", "Zn", "Zn", "Zn", "Zn", "Zn", "Zn", "Cu", "Cu", "Cu", "Cu", "Cu", "Cu", "Cu", "Cu"], "positions_angstrom": [[-7.342, -1.609, 5.5], [-7.342, -5.202, 5.5], [-7.342, 1.985, 5.5], [-7.342, 5.578, 5.5], [-4.515, 3.638, 5.751], [-4.515, 0.044, 5.751], [-10.836, 0.044, 5.751], [-4.515, -3.549, 5.751], [-5.489, 5.466, 6.36], [-5.489, 1.873, 6.36], [-5.489, -5.314, 6.36], [-5.489, -1.721, 6.36], [-8.568, -3.668, 6.455], [-2.247, -0.074, 6.455], [-8.568, -0.074, 6.455], [-8.568, 3.52, 6.455], [-9.403, -1.803, 7.049], [-3.082, 1.79, 7.049], [-9.403, 1.79, 7.049], [-3.082, -1.803, 7.049], [-6.687, -3.484, 7.276], [-0.366, 0.109, 7.276], [-6.687, 0.109, 7.276], [-6.687, 3.703, 7.276], [-5.256, 5.488, 8.438], [-5.256, 1.894, 8.438], [-5.256, -5.293, 8.438], [-5.256, -1.7, 8.438], [-8.82, -3.594, 8.737], [-2.499, -0.0, 8.737], [-8.82, 0.0, 8.737], [-8.82, 3.594, 8.737], [-9.674, -1.797, 9.327], [-3.353, 1.797, 9.327], [-9.674, 1.797, 9.327], [-3.353, -1.797, 9.327], [-6.514, -3.594, 9.327], [-0.192, -0.0, 9.327], [-6.514, 0.0, 9.327], [-6.514, 3.594, 9.327], [-7.372, -1.775, 9.993], [-7.366, -5.37, 9.99], [-7.373, 1.81, 9.988], [-7.376, 5.399, 9.989], [-4.638, 3.66, 10.22], [-4.631, 0.064, 10.231], [-10.936, 0.052, 10.228], [-4.638, -3.511, 10.235], [-9.495, -1.815, 11.417], [-3.184, 1.84, 11.388], [-9.503, 1.869, 11.403], [-3.18, -1.725, 11.408], [-6.825, -3.548, 11.719], [-0.474, 0.019, 11.661], [-6.78, 0.029, 11.692], [-6.797, 3.612, 11.703], [-7.623, -1.726, 12.274], [-7.627, -5.359, 12.24], [-7.642, 1.82, 12.284], [-7.622, 5.414, 12.236], [-4.475, 3.624, 12.271], [-4.446, 0.046, 12.286], [-10.791, 0.028, 12.275], [-4.452, -3.553, 12.288], [-5.368, 5.425, 12.855], [-5.361, 1.822, 12.843], [-5.367, -5.364, 12.822], [-5.353, -1.751, 12.88], [-8.957, -3.665, 13.269], [-2.535, 0.08, 13.206], [-8.891, 0.014, 13.14], [-8.908, 3.66, 13.208], [-13.935, -2.302, 15.742], [-11.621, 3.99, 15.65], [-10.836, 1.377, 15.635], [-14.731, 0.311, 15.149], [-18.754, -0.476, 15.56], [-15.57, 3.164, 15.21], [-13.179, -5.023, 15.59], [-10.06, -1.314, 15.739], [-11.577, -3.224, 15.831], [-15.521, -4.065, 15.168], [-8.448, 0.408, 15.098], [-12.419, -0.434, 15.786], [-16.389, -1.319, 15.904], [-13.234, 2.166, 15.742], [-17.123, 1.288, 15.771], [-13.977, 4.905, 15.838], [-12.024, -1.829, 17.85], [-15.914, -2.843, 17.742], [-15.176, -5.435, 17.411], [-12.866, 0.87, 17.866], [-16.767, 0.007, 17.905], [-13.605, 3.52, 17.861], [-17.501, 2.633, 17.866], [-14.444, 6.34, 17.767], [-13.552, -3.698, 17.838], [-11.248, 2.632, 17.864], [-10.492, 0.029, 17.861], [-14.453, -0.914, 17.772], [-18.344, -1.825, 17.781], [-15.18, 1.74, 17.31], [-19.132, 0.883, 17.839], [-15.916, 4.418, 17.72], [-13.991, -2.28, 19.921], [-11.621, 4.008, 19.921], [-10.831, 1.313, 19.921], [-14.781, 0.415, 19.921], [-18.732, -0.484, 19.921], [-15.571, 3.11, 19.921], [-13.201, -4.975, 19.921], [-10.04, -1.382, 19.921], [-11.621, -3.179, 19.921], [-15.571, -4.077, 19.921], [-8.46, 0.415, 19.921], [-12.411, -0.484, 19.921], [-16.362, -1.382, 19.921], [-13.201, 2.212, 19.921], [-17.152, 1.313, 19.921], [-13.991, 4.907, 19.921], [-12.016, -1.831, 21.976], [-15.966, -2.729, 21.976], [-15.176, -5.424, 21.976], [-12.806, 0.864, 21.976], [-16.757, -0.034, 21.976], [-13.596, 3.559, 21.976], [-17.547, 2.661, 21.976], [-14.386, 6.254, 21.976], [-13.596, -3.628, 21.976], [-11.226, 2.661, 21.976], [-10.436, -0.034, 21.976], [-14.386, -0.933, 21.976], [-18.337, -1.831, 21.976], [-15.176, 1.762, 21.976], [-19.127, 0.864, 21.976], [-15.966, 4.458, 21.976]]}, "structure_relaxed_by_DFT": {"cell_angstrom": [[-6.321, 7.187, 0.0], [-6.321, -7.187, 0.0], [0.0, 0.0, 27.476]], "elements": ["O", "O", "O", "O", "O", "O", "O", "O", "Zr", "Zr", "Zr", "Zr", "Zr", "Zr", "Zr", "Zr", "O", "O", "O", "O", "O", "O", "O", "O", "O", "O", "O", "O", "O", "O", "O", "O", "Zr", "Zr", "Zr", "Zr", "Zr", "Zr", "Zr", "Zr", "O", "O", "O", "O", "O", "O", "O", "O", "O", "O", "O", "O", "O", "O", "O", "O", "Zr", "Zr", "Zr", "Zr", "Zr", "Zr", "Zr", "Zr", "O", "O", "O", "O", "O", "O", "O", "O", "Zn", "Zn", "Zn", "Zn", "Zn", "Zn", "Zn", "Zn", "Cu", "Cu", "Cu", "Cu", "Cu", "Cu", "Cu", "Cu", "Zn", "Zn", "Zn", "Zn", "Zn", "Zn", "Zn", "Zn", "Cu", "Cu", "Cu", "Cu", "Cu", "Cu", "Cu", "Cu", "Zn", "Zn", "Zn", "Zn", "Zn", "Zn", "Zn", "Zn", "Cu", "Cu", "Cu", "Cu", "Cu", "Cu", "Cu", "Cu", "Zn", "Zn", "Zn", "Zn", "Zn", "Zn", "Zn", "Zn", "Cu", "Cu", "Cu", "Cu", "Cu", "Cu", "Cu", "Cu"], "positions_angstrom": [[-7.342, -1.609, 5.5], [-7.342, -5.202, 5.5], [-7.342, 1.985, 5.5], [-7.342, 5.578, 5.5], [-4.515, 3.638, 5.751], [-4.515, 0.044, 5.751], [-10.836, 0.044, 5.751], [-4.515, -3.549, 5.751], [-5.489, 5.466, 6.36], [-5.489, 1.873, 6.36], [-5.489, -5.314, 6.36], [-5.489, -1.721, 6.36], [-8.568, -3.668, 6.455], [-2.247, -0.074, 6.455], [-8.568, -0.074, 6.455], [-8.568, 3.52, 6.455], [-9.403, -1.803, 7.049], [-3.082, 1.79, 7.049], [-9.403, 1.79, 7.049], [-3.082, -1.803, 7.049], [-6.687, -3.484, 7.276], [-0.366, 0.109, 7.276], [-6.687, 0.109, 7.276], [-6.687, 3.703, 7.276], [-5.256, 5.488, 8.438], [-5.256, 1.894, 8.438], [-5.256, -5.293, 8.438], [-5.256, -1.7, 8.438], [-8.82, -3.594, 8.737], [-2.499, 0.0, 8.737], [-8.82, 0.0, 8.737], [-8.82, 3.594, 8.737], [-9.674, -1.797, 9.327], [-3.353, 1.797, 9.327], [-9.674, 1.797, 9.327], [-3.353, -1.797, 9.327], [-6.514, -3.594, 9.327], [-0.192, 0.0, 9.327], [-6.514, 0.0, 9.327], [-6.514, 3.594, 9.327], [-7.382, -1.779, 9.921], [-7.373, -5.374, 9.946], [-7.378, 1.81, 9.936], [-7.382, 5.405, 9.935], [-4.632, 3.66, 10.205], [-4.621, 0.045, 10.215], [-10.934, 0.042, 10.208], [-4.632, -3.521, 10.214], [-9.472, -1.794, 11.412], [-3.175, 1.835, 11.371], [-9.495, 1.848, 11.378], [-3.156, -1.765, 11.408], [-6.85, -3.548, 11.678], [-0.483, 0.017, 11.642], [-6.812, 0.013, 11.66], [-6.833, 3.619, 11.668], [-7.615, -1.741, 12.312], [-7.626, -5.36, 12.264], [-7.643, 1.815, 12.295], [-7.604, 5.426, 12.268], [-4.47, 3.616, 12.256], [-4.444, 0.036, 12.266], [-10.782, 0.028, 12.255], [-4.444, -3.56, 12.269], [-5.365, 5.42, 12.792], [-5.373, 1.815, 12.772], [-5.368, -5.364, 12.765], [-5.356, -1.761, 12.812], [-8.959, -3.67, 13.236], [-2.548, 0.074, 13.173], [-8.898, 0.053, 13.156], [-8.924, 3.578, 13.216], [-13.948, -2.274, 15.622], [-11.656, 4.01, 15.574], [-10.876, 1.387, 15.548], [-14.784, 0.362, 15.139], [-18.772, -0.46, 15.476], [-15.588, 3.162, 15.19], [-13.206, -5.011, 15.521], [-10.108, -1.327, 15.636], [-11.62, -3.214, 15.705], [-15.579, -4.003, 15.172], [-8.487, 0.395, 15.109], [-12.442, -0.42, 15.628], [-16.431, -1.302, 15.772], [-13.251, 2.185, 15.638], [-17.16, 1.322, 15.698], [-13.986, 4.913, 15.697], [-12.04, -1.8, 17.717], [-15.92, -2.81, 17.603], [-15.183, -5.414, 17.328], [-12.848, 0.876, 17.732], [-16.782, 0.017, 17.776], [-13.594, 3.545, 17.726], [-17.533, 2.671, 17.747], [-14.454, 6.355, 17.61], [-13.565, -3.664, 17.717], [-11.253, 2.655, 17.743], [-10.484, 0.037, 17.739], [-14.471, -0.868, 17.613], [-18.357, -1.801, 17.692], [-15.188, 1.767, 17.32], [-19.129, 0.889, 17.733], [-15.912, 4.42, 17.586], [-13.995, -2.261, 19.789], [-11.625, 4.027, 19.789], [-10.835, 1.332, 19.789], [-14.785, 0.434, 19.789], [-18.736, -0.465, 19.789], [-15.575, 3.129, 19.789], [-13.205, -4.956, 19.789], [-10.044, -1.363, 19.789], [-11.625, -3.16, 19.789], [-15.575, -4.058, 19.789], [-8.464, 0.434, 19.789], [-12.415, -0.465, 19.789], [-16.366, -1.363, 19.789], [-13.205, 2.23, 19.789], [-17.156, 1.332, 19.789], [-13.995, 4.926, 19.789], [-12.02, -1.812, 21.844], [-15.97, -2.71, 21.844], [-15.18, -5.406, 21.844], [-12.81, 0.883, 21.844], [-16.761, -0.015, 21.844], [-13.6, 3.578, 21.844], [-17.551, 2.68, 21.844], [-14.39, 6.273, 21.844], [-13.6, -3.609, 21.844], [-11.23, 2.68, 21.844], [-10.44, -0.016, 21.844], [-14.39, -0.914, 21.844], [-18.341, -1.812, 21.844], [-15.18, 1.781, 21.844], [-19.131, 0.883, 21.844], [-15.97, 4.476, 21.844]]}, "run_times": ["search of a film's placings with PET-MAD (136 atoms): 115 s on 16 vCPUs (AMD EPYC).", "r²SCAN+rVV10 relaxation of a slab, 5 runs (64 to 136 atoms): 51 to 634 s each on 16 vCPUs (AMD EPYC).", "r²SCAN+rVV10 levels of a slab (136 atoms): 148 s on 16 vCPUs (AMD EPYC)."]}